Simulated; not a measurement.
{"formula": "Sc4Pt2Ag", "space_group": "R-3m", "property": "orbital make-up of the electronic states", "method": {"name": "r²SCAN, with Löwdin's projections of the states", "program": "our DFT code", "known_error": "In our tests on 61 crystals, our DFT code and VASP agreed within 0.05 eV on a centre and 1 point on a share nine times in ten, but another choice of orbitals often changes a share by 10 to 60% of itself, and typically moves a centre by 0.1 eV, or by 0.3 for an early metal's d and 0.7 for a metal's p."}, "notes": ["Our DFT code projects the states on free atoms' orbitals, made orthogonal by Löwdin's method, and our own script averages over energy, so counts and shares are approximate.", "A shell's centre is the mean energy of the middle 80% of its filled states, over all its element's atoms, and its marks are the means around their 10% and 90% points. Its count includes its share of the bonds, so a formally empty shell has one too.", "Energies are from the Fermi level, and states are counted down to −12 eV, or −17 for Sc 3d. A shell may have gaps between its marks, so its centre is a mean and needn't be a level. Weight in a distant band can pull a mark far out, and the centre too.", "Densities of states are of both spins, and are converged to about 5%, except beside narrow peaks and in dips. Those at the Fermi level are averaged over about 0.1 eV, so beside a steep edge they take in its tail.", "The rest of the states lies in shells that aren't named, such as most elements' outer s, or in no orbital, as between the atoms. Most metals' empty p shells aren't projected on, so their neighbours' counts and shares take in part of that weight.", "The d shell of Sc is wide enough to take in part of the neighbours' states, so its weight in the filled states and at the Fermi level can be too high.", "These states are calculated without spin–orbit coupling, which would split Pt 5d."], "values": {"filled_shells": {"Sc 3d": {"electrons_per_atom": 1.8, "centre_eV": -2.19, "lower_mark_eV": -5.0, "upper_mark_eV": -0.2}, "Pt 5d": {"electrons_per_atom": 9.0, "centre_eV": -3.96, "lower_mark_eV": -4.7, "upper_mark_eV": -3.3}, "Ag 4d": {"electrons_per_atom": 9.7, "centre_eV": -5.64, "lower_mark_eV": -6.0, "upper_mark_eV": -4.2}}, "states_at_the_fermi_level_per_eV_per_atom": 0.72, "mean_states_per_eV_per_atom_in_ranges_from_the_fermi_level": {"−1.5 to 0 eV": 0.51, "−0.3 to 0 eV": 0.72, "0 to 0.3 eV": 0.68, "0 to 1.5 eV": 1.14}, "shares_at_the_fermi_level_percent": {"Sc 3d": 62, "Pt 5d": 6, "Ag 4d": 3, "the rest": 29}, "states_at_the_fermi_level_per_eV_per_atom_of_its_element": {"Sc 3d": 0.79, "Pt 5d": 0.16, "Ag 4d": 0.13}}, "structure": {"cell": {"a": 4.655, "c": 22.411}, "sites": [["Sc", "6c", 0, 0, 0.1292], ["Sc", "6c", 0, 0, 0.3806], ["Pt", "6c", 0, 0, 0.2514], ["Ag", "3a", 0, 0, 0]], "relaxed_in": "r²SCAN", "starting_structure": "a calculated one from the Alexandria database"}, "ground_state": {"method": "r²SCAN", "program": "our DFT code", "energy_above_hull_meV_per_atom": 44, "magnetic_order": "none"}, "notes_on_the_results": {"notes": ["Within 1.5 eV of the Fermi level the density of states, per eV and atom and averaged over about 0.1 eV, is highest (1.53) at +0.90 eV. Within 1.5 eV of the Fermi level it is lowest (0.22) at −1.20 eV."]}, "run_times": {"this_property": ["Our DFT code, r²SCAN single point with density of states (7 atoms, 9×9×9 k-mesh, 17×17×17 k-mesh for the density of states): 22 s on 16 vCPUs (AMD EPYC)."]}}